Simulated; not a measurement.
{"formula": "K2InCl5·H2O", "space_group": "Pnma", "property": "barrier to an ion's migration", "of": {"ion": "Cl", "charge": -1, "mechanism": "interstitial", "path": "the easiest"}, "method": {"name": "a search for hops in the learned potential PET-MAD, which gave no path to be calculated in r²SCAN", "program": "UPET 0.3.1 and ASE 3.30", "known_error": "For insulators' own interstitials we have compared only four barriers with measurements, and plain r²SCAN was 0.2 to 0.4 eV too low for F in three fluorites, and 0.06 for Ag in AgBr."}, "notes": ["Within one search, any second potential only recalculates the energies, with no atom moved, and its figures aren't given here.", "The remaining notes are on the crystal's structure and ground state.", "The gap in r²SCAN is typically 20 to 30% too narrow, by our tests."], "structure": {"cell": {"a": 14.017, "b": 9.55, "c": 7.54}, "sites": [["K", "8d", 0.1522, 0.002, 0.1205], ["In", "4c", 0.3906, 0.25, 0.1911], ["O", "4c", 0.0223, 0.25, 0.4655], ["H", "8d", 0.0424, 0.1677, 0.5333], ["Cl", "4c", 0.2439, 0.25, 0.3782], ["Cl", "4c", 0.2935, 0.25, 0.9108], ["Cl", "4c", 0.4939, 0.25, 0.4662], ["Cl", "8d", 0.1033, 0.4876, 0.6945]], "relaxed_in": "r²SCAN", "starting_structure": "a measured one from the Crystallography Open Database"}, "values": {"barrier_eV": null}, "ground_state": {"method": "r²SCAN", "program": "dft", "energy_above_hull_meV_per_atom": 0, "magnetic_order": "none"}, "notes_on_the_results": {"notes": ["No barrier is given, since in the learned potential PET-MAD the atoms round the interstitial rearrange too far for it to be followed from site to site. That rests on structures that the potential relaxed and DFT didn't."]}, "run_times": {"this_property": ["The learned potential PET-MAD, relaxations and nudged elastic bands for an interstitial's hops, unfinished (89 atoms): 6.5 min on 16 vCPUs (AMD EPYC)."]}}